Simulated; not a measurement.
{"material": "amorphous Ag₁₄Te₈₆", "nominal_atomic_percent": {"Ag": 14.0, "Te": 86.0}, "how_its_cells_were_made": "The learned potential PET-MAD-S 1.6 cooled 6 melts of about 100 atoms (starting temperature 800 to 900 K) at 6.5 to 7.1 K/ps, under 1 GPa and with its pressure corrected to DFT's, to 45% of their starting temperature, and then to 300 K in a few ps. VASP, in r²SCAN+rVV10 without spin, then relaxed each glass's atoms and volume at 0 K. The melts were cooled under a load, which was chosen to bring six trial glasses near their measured densities. So fast a quench leaves more disorder than a real glass has, and the composition may really crystallise or unmix.", "cell": "Number 4 of 6. One cell's values scatter about the glass's.", "atoms_in_the_cell": {"Ag": 14, "Te": 86}, "structure": {"method": "A learned potential's quench, last relaxed in r²SCAN+rVV10 by our DFT code.", "cubic_cell_side_angstrom": 14.84, "positions_angstrom": {"Ag": [[3.38, 11.64, 3.64], [10.2, 7.37, 13.33], [14.84, 2.92, 5.32], [1.06, 13.19, 10.36], [6.61, 5.56, 9.6], [10.87, 1.39, 3.11], [4.33, 8.27, 12.42], [13.25, 6.7, 2.2], [9.35, 13.18, 10.67], [12.33, 11.05, 8.42], [5.18, 2.35, 12.6], [7.7, 3.64, 11.85], [9.24, 10.71, 5.76], [13.51, 14.66, 0.56]], "Te": [[0.57, 13.4, 13.72], [11.2, 4.06, 4.19], [2.59, 4.49, 2.33], [2.28, 0.85, 10.52], [8.28, 11.32, 3.05], [12.34, 1.84, 11.45], [6.57, 7.92, 8.02], [4.28, 3.25, 6.4], [9.86, 2.68, 8.52], [4.76, 14.22, 4.45], [14.81, 5.59, 6.11], [9.62, 9.14, 2.09], [6.61, 0.09, 13.56], [5.81, 2.85, 2.07], [8.0, 8.21, 14.82], [12.73, 8.13, 7.97], [14.12, 4.99, 13.57], [4.7, 13.13, 12.28], [2.53, 2.23, 4.31], [3.19, 5.41, 12.24], [9.53, 11.76, 13.17], [13.45, 12.06, 10.78], [2.88, 2.11, 14.3], [0.51, 0.27, 2.66], [3.98, 0.01, 7.98], [12.64, 3.99, 6.82], [5.21, 5.67, 5.32], [13.62, 4.01, 2.72], [10.8, 9.58, 11.8], [8.56, 3.79, 6.29], [0.51, 9.84, 8.33], [2.47, 7.49, 8.53], [4.23, 9.32, 9.69], [2.59, 6.6, 4.13], [12.58, 7.41, 10.63], [5.92, 4.76, 13.94], [3.0, 14.18, 0.27], [4.54, 10.36, 5.82], [2.0, 6.89, 0.19], [3.76, 10.96, 1.04], [0.72, 9.62, 5.36], [0.61, 6.17, 11.4], [6.67, 14.62, 8.88], [12.96, 9.94, 4.21], [11.73, 7.45, 4.4], [11.79, 11.98, 5.86], [6.43, 12.22, 10.29], [8.73, 0.84, 11.93], [5.9, 8.65, 4.05], [5.82, 14.47, 1.87], [8.62, 8.93, 9.99], [7.0, 1.62, 5.55], [10.46, 6.51, 7.31], [12.19, 2.24, 0.75], [12.82, 7.41, 14.41], [8.22, 8.07, 5.67], [13.97, 3.57, 9.59], [3.77, 4.84, 9.47], [11.97, 14.38, 9.87], [6.45, 12.39, 5.85], [2.72, 10.5, 11.98], [0.15, 9.38, 11.34], [12.02, 12.6, 1.86], [0.75, 8.19, 2.35], [10.82, 14.79, 6.97], [9.38, 4.78, 0.84], [2.56, 12.27, 8.07], [0.5, 13.76, 6.52], [13.38, 0.59, 4.78], [0.71, 1.74, 8.28], [6.81, 5.41, 2.99], [12.62, 10.63, 14.73], [0.53, 10.96, 0.48], [9.44, 13.37, 1.37], [0.78, 12.54, 3.92], [6.66, 6.82, 12.18], [10.04, 4.64, 12.95], [4.41, 8.32, 0.53], [8.47, 2.22, 1.39], [5.88, 2.76, 9.86], [7.09, 10.6, 13.71], [9.34, 11.24, 8.57], [0.54, 1.78, 12.71], [11.01, 0.18, 13.71], [9.51, 5.29, 9.72], [9.1, 14.75, 4.74]]}}, "density": {"method": "The volume that VASP's r²SCAN+rVV10 gave after the learned potential's quench.", "known_error": "It was about 4% under the measured density in 32 chalcogenide glasses and films.", "g_per_cm3": 6.34}, "thermal_conductivity": {"method": "Calculated by the harmonic theory of Allen and Feldman, in r²SCAN+rVV10 without spin, by our plane-wave PAW DFT code. That relaxed the cell's atoms again at its volume, to 0.003 eV/Å, and found its force constants by perturbation theory, at 420 eV and Γ. They were interpolated to 4×4×4 wavevectors. The long-ranged forces of the Born charges are left out in this cell, where the filled and empty levels at that k-point, which may be a defect's, lie within 0.5 eV, and the levels there are smeared by 0.05 eV. A mode's diffusivity sums its couplings to the others by the heat flux, and we gave that sum's delta function a Gaussian's standard deviation of 0.25 meV, which is four spacings of the lower half of the modes. The modes have Bose–Einstein statistics, and the structure is frozen at every temperature. Anharmonicity, the long free paths of sound waves, any electrons' heat and a film's interfaces are left out.", "known_error": "It usually reads low, and it failed its check on changes. For about 35 chalcogenide glasses and films at room temperature, it gave a median of about 0.75 of the measured value, and 0.6 to 1.15 for eight in ten. Most bulk selenides read about 0.7, as did Ge₂Sb₂Te₅, the best-measured film, while one laboratory's films and two Te-rich glasses mostly read high. It followed the changes among bulk Ge–Ga–Se glasses, but among like tellurides it did worse than assuming none. Other temperatures are unchecked, and many such glasses soften or crystallise below 600 K.", "at_300_k_w_per_m_k": 0.169, "along_x_y_and_z_at_300_k_w_per_m_k": [0.168, 0.176, 0.162], "by_temperature_w_per_m_k": {"100 K": 0.159, "150 K": 0.165, "200 K": 0.167, "250 K": 0.168, "300 K": 0.169, "400 K": 0.169, "500 K": 0.169, "600 K": 0.17}}, "run_times": ["r²SCAN+rVV10 relaxation, perturbation theory and Allen–Feldman sums in our DFT code (100 atoms): 4,453 s on 16 vCPUs (AMD EPYC)."]}